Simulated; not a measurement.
{"formula": "LaNi12B6", "space_group": "Cmc2_1", "property": "relaxed structure and ground state", "method": {"name": "r²SCAN", "program": "dft", "in_general": "The crystal is relaxed with density functional theory in a plane-wave PAW code, using r²SCAN, a meta-GGA functional, with spin. DFT starts from a learned potential's guess (PET-MAD or PET-OMat) where that lies near the starting structure, and from the starting structure too where the guess goes far. A few collinear magnetic orders are tried wherever a moment survives, and the relaxation keeps the starting symmetry unless such an order lowers it. All this is at 0 K, for perfectly ordered crystals, without zero-point energy, spin–orbit coupling, a Hubbard U or long-range dispersion forces."}, "structure": {"cell": {"a": 9.541, "b": 7.353, "c": 11.003}, "sites": [["La", "4a", 0, 0.1675, -0.0008], ["Ni", "4a", 0, 0.2251, 0.3989], ["Ni", "4a", 0, 0.4289, 0.5843], ["Ni", "8b", 0.1338, 0.0131, 0.2427], ["Ni", "8b", 0.1334, 0.3286, 0.7634], ["Ni", "8b", 0.1329, 0.3421, 0.2251], ["Ni", "8b", 0.1815, 0.1889, 0.5621], ["Ni", "8b", 0.1896, 0.4658, 0.4321], ["B", "4a", 0, 0.1642, 0.6682], ["B", "4a", 0, 0.4862, 0.3364], ["B", "8b", 0.2053, 0.1906, 0.3777], ["B", "8b", 0.2127, 0.4646, 0.6127]], "relaxed_in": "r²SCAN", "starting_structure": "a measured one from the Crystallography Open Database", "before_relaxation": {"space_group": "Cmc2_1", "cell": {"a": 9.598, "b": 7.414, "c": 11.075}, "sites": [["La", "4a", 0, 0.1672, 0], ["Ni", "4a", 0, 0.2219, 0.3993], ["Ni", "4a", 0, 0.4324, 0.5837], ["Ni", "8b", 0.1322, 0.0126, 0.2455], ["Ni", "8b", 0.1316, 0.3267, 0.7647], ["Ni", "8b", 0.133, 0.3425, 0.225], ["Ni", "8b", 0.182, 0.1872, 0.5621], ["Ni", "8b", 0.1919, 0.4661, 0.4317], ["B", "4a", 0, 0.167, 0.667], ["B", "4a", 0, 0.486, 0.34], ["B", "8b", 0.205, 0.197, 0.376], ["B", "8b", 0.216, 0.457, 0.614]]}}, "values": {"volume_Å3_per_atom": 10.16, "density_g_per_cm3": 7.81, "formation_energy_eV_per_atom": -0.407, "cohesive_energy_eV_per_atom": 5.51, "band_gap_eV": 0.0, "magnetic_order": "none"}, "measured": ["Measured at an unlisted temperature: a = 9.598 Å, b = 7.414 Å and c = 11.075 Å (Izvestiya Akademii Nauk SSSR, Neorganicheskie Materialy 26, 2220, 1990; COD 1511616). The relaxed volume is 2.0% smaller. In the measured cell, the relaxed fractional coordinates put every atom within 0.07 Å of its measured place."], "notes_on_the_results": {"notes": ["Relaxed LaNi₁₂B₆: space group Cmc2_1, 38 atoms in the primitive cell, 10.16 Å³ per atom, 7.81 g/cm³", "Neighbours: La has 6 B at 3.07 to 3.28 Å and 18 Ni at 3.07 to 3.37 Å [5 more B at 3.54 to 3.64 Å]. Ni1 has 3 B (2 at 1.99 and 1 at 2.04 Å), 9 Ni at 2.45 to 2.65 Å and 1 La at 3.09 Å. Ni2 has 3 B (2 at 2.07 and 1 at 2.15 Å), 9 Ni at 2.46 to 2.62 Å and 1 La at 3.11 Å [1 more B at 2.76 Å]. Ni3 has 3 B (1 at 2.00, 1 at 2.05 and 1 at 2.09 Å), 8 Ni at 2.43 to 2.70 Å and 2 La at 3.18 and 3.37 Å. Ni4 has 4 B at 1.99 to 2.08 Å, 8 Ni at 2.45 to 2.59 Å and 1 La at 3.12 Å. Ni5 has 3 B (1 at 2.03, 1 at 2.06 and 1 at 2.13 Å), 9 Ni at 2.43 to 2.62 Å and 1 La at 3.07 Å. Ni6 and Ni7 have 4 B at 2.00 to 2.12 Å, 7 Ni at 2.45 to 2.70 Å and 2 La at 3.21 to 3.33 Å [more Ni from 3.31 Å]. B1, B2, B3 and B4 have 7 Ni at 1.99 to 2.15 Å and 1 La at 3.07 to 3.28 Å.", "Formation energy: −0.407 eV per atom, from double hcp La (space group P6_3/mmc), ferromagnetic fcc Ni (space group Fm-3m) and α-rhombohedral B (space group R-3m).", "Magnetism: no moments. No lower state came from starting with parallel or opposed spins.", "Band gap (r²SCAN): none, so it is a metal. The density of states at the Fermi level, averaged over about 0.1 eV, is 0.43 per eV per atom."]}, "run_times": {"this_calculation": ["The learned potential PET-OMat, first guess at the structure, which DFT may not use (38 atoms): 15 s on 4 vCPUs (AMD EPYC).", "r²SCAN single point, 16 runs: from 23 s (38 atoms, 32 k-points, spin-polarised) to 2.2 min (76 atoms, 48 k-points, spin-polarised, light settings) on 16 vCPUs, summing to 17 min.", "r²SCAN relaxation (38 atoms, 108 k-points, 6 steps): 73 s on 16 vCPUs (Intel Xeon).", "r²SCAN single point with band energies (38 atoms, 144 k-points, bands at 129 k-points): 2.2 min on 16 vCPUs (AMD EPYC).", "Together these used 5.5 vCPU-hours."]}}